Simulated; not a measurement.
{"material": "amorphous SiO₂/largely crystalline HfO₂ with an oxide layer of 50% Al and 50% P", "family": "dipole layers between amorphous silica and largely crystalline hafnia", "design": {"dopant": "P", "codopant": "Al", "share": 50}, "added_cations_1e14_per_cm2": {"Al": 3.63, "P": 3.63}, "method": "Learned potentials made this structure. NEP89 quenched the two films, and PET-MAD relaxed them, and then, with every mass set to 25 u, melted the middle of the stack at 5000 K, held it at 3200 K for 4.5 ps, cooled it to 1400 K in 9 ps and then to 100 K, and relaxed it. r²SCAN at 500 eV (PAW, Γ point, dipole correction) then relaxed it for up to 12 steps, towards 0.12 eV/Å. Atoms tagged 0 stayed where the potentials put them, and those tagged 2 moved as one body. The undoped stacks' and crystalline oxides' values were calculated beforehand in the DFT code, with the same PAW files. A threshold shift is the vacuum step of a blank, which is the same stack with a layer of HfO₂, less this stack's. In trials with P alone, no chain of bonds joined the silica to the hafnia in 3 of 16 cells. The shift of such a cell is that of two separate faces with the oxide between them, and not of a bonded gate stack.", "check_against_measurements": "This method missed its check: for six elements, differences between mean shifts were 0.32 V off, where 0.25 was allowed and predicting no change gives 0.44. That supports a large change's direction, and not its size. The other quantities are unchecked. Measured with Al alone, in other stacks: +40 mV for each 10¹⁴/cm² (Suarez-Segovia et al., IEEE Electron Device Letters), and +0.12 V for 0.56 nm of its oxide (Zheng et al., IEEE Transactions on Electron Devices, 2022). No measured shift was compared for P.", "limits": "There is no silicon channel, gate metal or fixed charge, and the layer was put at the interface by hand. The potentials have no explicit long-range electrostatics. PET-MAD's energies favour large dipoles more than r²SCAN's do, so it probably exaggerates differences between layers. The slab's free faces can set its gap. The melt's height is fixed by an assumed volume for each oxide, which the added thickness mostly repeats.", "note": "This is one small glass. Its step scatters from glass to glass by 0.6 to 1.2 V, depending on the layer, so only the mean of many is a prediction. A state's shares are as the DFT code divides it among the atoms, and another division would give other shares.", "zero_of_the_shifts": "The blank only adds HfO₂ to HfO₂, which should shift nothing, yet its vacuum step lies 0.26 ± 0.05 V from that of the stack with no layer, for an unknown cause. So the zero of these shifts is unsure by about that much, and those from the blank were mostly more negative than the measured ones. This layer's mean shift is negative from the blank and positive from the stack with no layer, so the calculation doesn't show which way it moves a threshold.", "threshold_shift_of_all_cells_V": {"mean": -0.025, "standard_error": 0.11, "cells": 124, "mean_from_the_stack_with_no_layer": 0.246}, "r2SCAN": {"vacuum_step_hafnia_less_silica_eV": 0.431, "slab_gap_eV": 3.466, "highest_filled_state_shares": {"O": 0.95, "Si": 0.0, "Hf": 0.05, "P": 0.0, "Al": 0.0}, "lowest_empty_state_shares": {"O": 0.7, "Si": 0.27, "Hf": 0.0, "P": 0.0, "Al": 0.03}, "threshold_shift_V": -2.292, "largest_force_left_eV_per_angstrom": 0.064, "dopants": {"Al": {"effective_coordination_number": 3.81, "oxygen_bond_angstrom": 1.759, "share_of_its_oxygens_on_Si": 0.14, "share_of_its_oxygens_on_Hf": 0.64}, "P": {"effective_coordination_number": 3.97, "oxygen_bond_angstrom": 1.535, "share_of_its_oxygens_on_Si": 0.06, "share_of_its_oxygens_on_Hf": 0.81}}, "Si_O_Si_bridges": 47, "oxygens_on_one_Si": 2, "O_O_bonds": 0}, "structure_from_the_learned_potentials": {"cell_angstrom": [10.5, 10.5, 29.0], "elements": "O O O O Si O Si O O O O O Si O O Si Si Si O Si Si O O O Si O Si O O Si O O O Si O O O O O Si Si O O Si O O O O O Si Si O O O O O O Si Si O Si O O O Si Si O O Si O O Si O Hf Hf O O O O O O O O O O O O Hf O O Hf Hf O O O Hf Hf O O Hf O Hf Hf O Hf Hf Hf Hf O O Hf O Hf O O O O O O O O O O Hf O O O O Hf Hf Hf Hf O O O O Hf O Hf O O Hf O O O O P P O O O O O O O Al Al P O Al O O O Al O P O O", "tags": "010011110010000101000110111100010010000011101100100010111111000110101101212112222211122112221222111211121121112222121111211121222112122222212111111111111111111111111111", "positions_angstrom": [[7.958, 3.794, 7.446], [5.977, 8.428, 9.88], [5.118, 6.359, 5.146], [9.864, 5.05, 5.895], [2.914, 9.657, 9.352], [0.803, 2.767, 9.615], [3.292, 4.241, 10.923], [6.243, 9.997, 11.908], [9.252, 0.925, 7.597], [0.346, 1.408, 5.464], [4.779, 3.796, 11.361], [6.62, 9.999, 7.46], [1.799, 3.466, 8.408], [5.679, 4.941, 7.235], [5.818, 0.955, 5.287], [0.179, 7.571, 11.799], [1.825, 1.175, 6.142], [5.966, 8.443, 11.508], [1.164, 7.209, 6.353], [4.845, 2.131, 5.838], [5.746, 4.946, 5.602], [6.5, 3.608, 9.496], [6.744, 2.165, 11.678], [1.703, 10.051, 6.148], [0.905, 1.313, 10.313], [4.576, 7.688, 12.263], [8.053, 6.255, 11.5], [7.363, 4.795, 11.662], [5.318, 7.782, 7.476], [0.31, 5.913, 6.927], [3.46, 8.271, 5.801], [2.221, 3.624, 11.967], [8.858, 8.914, 8.626], [5.643, 9.071, 8.409], [3.045, 8.622, 10.569], [2.117, 8.838, 8.226], [7.311, 4.863, 5.137], [4.976, 3.59, 5.086], [1.847, 2.175, 7.43], [2.095, 8.552, 6.628], [9.382, 7.475, 9.177], [10.34, 9.076, 12.265], [7.662, 0.456, 9.849], [9.296, 1.217, 5.968], [9.521, 6.489, 12.224], [3.082, 3.814, 9.336], [4.357, 10.012, 8.727], [9.771, 6.56, 7.952], [8.244, 6.612, 9.933], [6.4, 3.652, 7.919], [5.002, 7.804, 5.876], [8.697, 2.614, 5.392], [0.16, 7.629, 10.173], [8.28, 0.032, 5.418], [10.204, 0.319, 9.903], [8.641, 0.567, 12.336], [3.283, 5.879, 10.85], [8.94, 0.029, 8.914], [7.301, 0.675, 11.431], [1.69, 7.257, 12.32], [6.719, 10.214, 5.823], [3.318, 1.574, 5.564], [5.481, 2.404, 7.348], [0.747, 1.24, 12.046], [10.128, 0.101, 12.686], [8.514, 4.124, 5.95], [2.271, 0.531, 9.92], [6.064, 8.851, 5.198], [6.353, 3.629, 11.091], [7.092, 7.439, 12.054], [1.253, 4.799, 7.659], [3.092, 7.324, 11.499], [6.276, 2.488, 22.091], [2.768, 5.966, 16.483], [7.741, 2.485, 23.483], [10.341, 0.715, 20.333], [6.569, 7.174, 17.52], [1.023, 5.988, 22.094], [1.023, 9.492, 22.09], [1.026, 2.491, 22.1], [8.999, 9.501, 21.893], [3.787, 7.742, 23.849], [2.409, 3.987, 19.761], [9.577, 2.451, 18.476], [1.407, 2.653, 17.562], [6.593, 4.233, 23.913], [3.75, 9.502, 21.894], [9.636, 5.898, 19.48], [4.028, 5.762, 18.016], [3.785, 4.24, 23.86], [5.163, 7.736, 22.384], [7.746, 5.985, 23.482], [8.115, 3.047, 15.904], [1.348, 7.74, 23.902], [9.001, 2.489, 21.901], [5.157, 0.738, 22.383], [3.918, 2.631, 19.742], [3.469, 6.823, 14.913], [7.562, 9.858, 18.935], [10.407, 0.741, 22.385], [1.517, 6.444, 18.284], [7.383, 7.788, 15.935], [9.326, 9.617, 19.757], [6.598, 7.736, 23.909], [2.285, 9.689, 20.124], [2.85, 2.184, 16.305], [7.746, 9.489, 23.479], [0.719, 2.558, 19.572], [5.217, 0.957, 20.19], [7.816, 5.553, 19.472], [2.495, 5.988, 23.479], [6.273, 9.487, 22.094], [2.494, 2.489, 23.488], [9.033, 4.24, 23.856], [4.152, 1.983, 17.841], [1.342, 0.738, 23.912], [2.332, 1.257, 19.978], [5.145, 5.004, 13.69], [0.735, 9.379, 18.764], [9.722, 7.22, 17.545], [9.032, 0.737, 23.858], [2.779, 8.235, 17.017], [5.037, 4.284, 20.184], [5.977, 5.796, 18.838], [6.59, 0.738, 23.908], [9.883, 7.748, 20.262], [3.784, 0.741, 23.856], [1.345, 4.242, 23.914], [10.41, 7.741, 22.381], [9.991, 2.7, 16.628], [3.11, 6.052, 19.832], [10.409, 4.237, 22.388], [4.984, 7.093, 20.064], [9.0, 5.991, 21.897], [9.038, 7.742, 23.85], [3.753, 5.986, 21.897], [2.494, 9.492, 23.478], [3.75, 2.493, 21.902], [5.158, 4.234, 22.388], [10.417, 4.287, 20.294], [6.274, 5.984, 22.097], [5.852, 0.258, 18.457], [2.306, 7.775, 20.394], [5.124, 9.548, 16.77], [6.382, 4.169, 17.412], [6.154, 7.663, 14.534], [3.618, 9.521, 17.081], [6.732, 2.958, 16.584], [3.367, 4.142, 15.87], [8.728, 6.309, 15.464], [9.906, 0.65, 16.603], [3.424, 2.318, 14.124], [10.4, 0.125, 14.272], [3.721, 9.823, 18.628], [9.781, 4.813, 17.286], [0.965, 8.066, 17.602], [4.542, 3.673, 14.551], [9.885, 6.084, 16.435], [0.441, 8.935, 16.049], [1.859, 2.64, 13.394], [2.879, 0.102, 16.297], [0.95, 2.654, 14.91], [5.697, 2.706, 15.462], [4.885, 6.668, 13.971], [6.788, 1.666, 17.451], [9.946, 9.99, 15.646], [0.742, 6.16, 15.748], [8.534, 9.421, 15.477]]}, "structure_after_r2SCAN": {"cell_angstrom": [10.5, 10.5, 29.0], "elements": "O O O O Si O Si O O O O O Si O O Si Si Si O Si Si O O O Si O Si O O Si O O O Si O O O O O Si Si O O Si O O O O O Si Si O O O O O O Si Si O Si O O O Si Si O O Si O O Si O Hf Hf O O O O O O O O O O O O Hf O O Hf Hf O O O Hf Hf O O Hf O Hf Hf O Hf Hf Hf Hf O O Hf O Hf O O O O O O O O O O Hf O O O O Hf Hf Hf Hf O O O O Hf O Hf O O Hf O O O O P P O O O O O O O Al Al P O Al O O O Al O P O O", "tags": "010011110010000101000110111100010010000011101100100010111111000110101101212112222211122112221222111211121121112222121111211121222112122222212111111111111111111111111111", "positions_angstrom": [[7.958, 3.794, 7.446], [6.039, 8.476, 9.859], [5.118, 6.359, 5.146], [9.864, 5.05, 5.895], [2.894, 9.724, 9.323], [0.776, 2.81, 9.567], [3.371, 4.475, 10.876], [6.304, 10.126, 11.842], [9.252, 0.925, 7.597], [0.346, 1.408, 5.464], [4.827, 3.979, 11.377], [6.62, 9.999, 7.46], [1.799, 3.466, 8.408], [5.679, 4.941, 7.235], [5.818, 0.955, 5.287], [0.218, 7.68, 11.863], [1.825, 1.175, 6.142], [6.027, 8.578, 11.48], [1.164, 7.209, 6.353], [4.845, 2.131, 5.838], [5.746, 4.946, 5.602], [6.491, 3.665, 9.492], [6.791, 2.26, 11.653], [1.703, 10.051, 6.148], [0.913, 1.325, 10.209], [4.597, 8.005, 12.224], [8.088, 6.335, 11.539], [7.417, 4.864, 11.675], [5.318, 7.782, 7.476], [0.31, 5.913, 6.927], [3.46, 8.271, 5.801], [2.272, 4.043, 11.981], [8.858, 8.914, 8.626], [5.643, 9.071, 8.409], [2.926, 8.794, 10.614], [2.117, 8.838, 8.226], [7.311, 4.863, 5.137], [4.976, 3.59, 5.086], [1.847, 2.175, 7.43], [2.095, 8.552, 6.628], [9.411, 7.492, 9.195], [10.445, 9.17, 12.432], [7.729, 0.549, 9.821], [9.296, 1.217, 5.968], [9.545, 6.6, 12.27], [3.067, 3.904, 9.347], [4.357, 10.012, 8.727], [9.771, 6.56, 7.952], [8.289, 6.626, 9.958], [6.4, 3.652, 7.919], [5.002, 7.804, 5.876], [8.697, 2.614, 5.392], [0.147, 7.735, 10.226], [8.28, 0.032, 5.418], [10.298, 0.246, 9.77], [8.712, 0.617, 12.284], [3.445, 6.111, 10.728], [8.965, 0.021, 8.902], [7.375, 0.782, 11.405], [1.744, 7.276, 12.314], [6.719, 10.214, 5.823], [3.318, 1.574, 5.564], [5.481, 2.404, 7.348], [0.77, 1.254, 11.836], [10.238, 0.261, 12.642], [8.514, 4.124, 5.95], [2.316, 0.663, 9.738], [6.064, 8.851, 5.198], [6.391, 3.727, 11.093], [7.112, 7.533, 12.024], [1.253, 4.799, 7.659], [3.138, 7.486, 11.497], [6.6, 3.531, 22.144], [3.009, 6.854, 16.595], [8.065, 3.528, 23.537], [10.78, 1.655, 20.401], [6.804, 8.098, 17.471], [1.347, 7.031, 22.147], [1.348, 10.536, 22.144], [1.35, 3.534, 22.154], [9.323, 10.544, 21.946], [4.111, 8.785, 23.903], [2.734, 5.006, 19.836], [9.893, 3.244, 18.571], [1.68, 3.674, 17.661], [6.917, 5.277, 23.966], [4.074, 10.545, 21.948], [9.936, 6.925, 19.581], [4.308, 6.701, 18.083], [4.11, 5.283, 23.914], [5.487, 8.779, 22.437], [8.07, 7.028, 23.536], [8.415, 4.004, 15.986], [1.672, 8.784, 23.956], [9.326, 3.532, 21.955], [5.481, 1.781, 22.436], [4.259, 3.664, 19.824], [3.673, 7.656, 14.981], [7.831, 10.838, 19.029], [10.731, 1.784, 22.439], [1.788, 7.408, 18.371], [7.583, 8.599, 15.854], [9.612, 10.646, 19.814], [6.923, 8.779, 23.962], [2.478, 10.743, 20.18], [3.122, 3.088, 16.484], [8.07, 10.533, 23.533], [1.039, 3.56, 19.672], [5.547, 1.981, 20.244], [8.119, 6.592, 19.487], [2.82, 7.031, 23.533], [6.597, 10.53, 22.147], [2.818, 3.532, 23.541], [9.357, 5.283, 23.91], [4.469, 2.939, 17.924], [1.666, 1.781, 23.965], [2.682, 2.297, 20.022], [5.239, 5.727, 13.628], [0.997, 10.376, 18.764], [9.997, 8.109, 17.615], [9.357, 1.781, 23.911], [3.066, 9.158, 17.086], [5.381, 5.31, 20.248], [6.265, 6.778, 18.888], [6.914, 1.781, 23.962], [10.172, 8.798, 20.31], [4.108, 1.784, 23.91], [1.669, 5.285, 23.968], [10.735, 8.784, 22.434], [10.254, 3.587, 16.735], [3.409, 7.092, 19.909], [10.734, 5.281, 22.442], [5.287, 8.106, 20.066], [9.324, 7.034, 21.95], [9.362, 8.785, 23.903], [4.077, 7.029, 21.95], [2.818, 10.536, 23.531], [4.074, 3.536, 21.955], [5.482, 5.278, 22.441], [10.707, 5.287, 20.338], [6.598, 7.027, 22.151], [6.122, 1.217, 18.529], [2.593, 8.825, 20.428], [5.373, 10.503, 16.816], [6.654, 5.123, 17.454], [6.363, 8.372, 14.425], [3.88, 10.459, 17.172], [7.038, 3.897, 16.665], [3.652, 5.032, 15.973], [8.998, 7.158, 15.537], [10.186, 1.556, 16.443], [3.699, 3.147, 14.299], [10.571, 0.669, 14.166], [3.985, 10.787, 18.708], [10.05, 5.691, 17.389], [1.232, 9.01, 17.671], [4.808, 4.492, 14.685], [10.146, 6.955, 16.532], [0.69, 9.781, 16.102], [2.159, 3.539, 13.636], [3.099, 1.03, 16.408], [1.172, 3.541, 15.028], [6.035, 3.607, 15.527], [5.034, 7.375, 14.013], [7.099, 2.621, 17.542], [10.176, 10.79, 15.64], [0.996, 7.002, 15.83], [8.749, 10.234, 15.581]]}, "run_times": ["melt and quench of 2 cells with the learned potential PET-MAD, 64 runs (168 atoms): 2,604 to 7,128 s each on 4 vCPUs (AMD EPYC, Intel Xeon).", "r²SCAN relaxation, 127 runs (168 atoms): 114 to 1,436 s each on 16 vCPUs (AMD EPYC, Intel Xeon).", "HSE06 single point, 4 runs (168 atoms): 409 to 771 s each on 16 vCPUs (AMD EPYC, Intel Xeon)."]}